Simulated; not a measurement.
{"formula": "YPt5Al2", "space_group": "I4/mmm", "property": "surface energy and work function", "of": {"face": "(1 0 3)", "terminations": ["Pt, with Y at 0.21 Å beneath it as cut", "Al, with Pt at 0.60 Å beneath it as cut"]}, "method": {"name": "r²SCAN on a slab", "program": "dft", "known_error": "In our r²SCAN tests, work functions were 0.2 eV too low on average and up to 0.7 (37 faces of 16 crystals), and five elements' mean surface energies within 21% of measurement; compounds' are untested."}, "notes": ["The surface stress is rough: in our test on one face of a metal, it went from 0.8 to 1.9 N/m with the mesh and the thickness.", "The cut breaks 20.1 Pt–Pt (2.89 to 2.99 Å), 15.1 Pt–Al (2.57 to 2.61 Å), 15.1 Y–Pt (2.89 to 2.99 Å) and 5.0 Al–Al (2.89 Å) bonds per nm², for the two new faces together.", "The slab's two sides differ, so its energy and stress are their means, and any pair of numbers is in the order of the terminations.", "The slab is bare and stoichiometric. A learned potential (PET-OMat) chose its cut and starting positions, from which r²SCAN relaxed it, with its middle held. A reconstruction may have been missed, and no other thickness was tried.", "The values leave out spin–orbit coupling."], "values": {"mean_surface_energy_J_per_m2": 1.95, "work_function_eV": [3.57, 4.6], "mean_tensile_surface_stress_averaged_over_directions_N_per_m": 1.2, "outer_atoms_move_out_from_slab_middle_A": [{"Pt": -0.2}, {"Al": -0.18}]}, "structure": {"cell": {"a": 4.092, "c": 15.086}, "sites": [["Y", "2a", 0, 0, 0], ["Pt", "2b", 0, 0, 0.5], ["Pt", "8g", 0, 0.5, 0.1443], ["Al", "4e", 0, 0, 0.2522]], "relaxed_in": "r²SCAN", "starting_structure": "a calculated one from the Materials Cloud three-dimensional crystals database, as copied in the data set Massive Atomic Diversity", "slab": {"atoms": 32, "thickness_A": 12.7, "surface_cell": {"a": 4.09, "b": 9.94, "gamma": 101.9}}}, "ground_state": {"method": "r²SCAN", "program": "dft", "energy_above_hull_meV_per_atom": 0, "magnetic_order": "none"}, "notes_on_the_results": {"notes": ["Another cut of this face gives 1.95 J/m², as the mean of its two sides.", "Another cut of this face gives 1.97 J/m²."]}, "run_times": {"this_property": ["The learned potential PET-OMat, first guess at the structure, which DFT may not use (8 atoms): 9 s on 4 vCPUs (Intel Xeon).", "The learned potential PET-OMat, screening and relaxations of candidate slabs, 4 runs (at most 112 atoms): from 30 s (1 face) to 4.0 min (14 faces) on 16 vCPUs (AMD EPYC), summing to 5.9 min.", "r²SCAN relaxation in a fixed cell, 7 runs (cell with vacuum): from 16 s (16 atoms, 81 k-points, 4 steps) to 1.9 min (32 atoms, 36 k-points, 4 steps) on 16 vCPUs (AMD EPYC), summing to 9.7 min.", "r²SCAN single point, 4 runs: from 38 s (16 atoms, 196 k-points, cell with vacuum) to 2.0 min (8 atoms, 1,764 k-points) on 4 vCPUs (AMD EPYC), summing to 5.3 min.", "r²SCAN single point, 8 runs: from 49 s (16 atoms, 833 k-points) to 2.3 min (64 atoms, 42 k-points, cell with vacuum) on 16 vCPUs (AMD EPYC), summing to 13 min.", "Together these used 8.1 vCPU-hours.", "These runs were for 7 cuts of its faces together."]}}